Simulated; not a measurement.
{"formula": "Ti3BiH", "space_group": "Pm-3m", "property": "magnetic ground state among collinear orders", "method": {"name": "r²SCAN", "program": "dft", "known_error": "On metals with no moment on V to Ni or in an f shell in our tests, it told rightly whether a magnet has a net moment or is an antiferromagnet in 4 of 7, gave moments to 7 of 18 that have no magnetic order, and made weak magnets' moments several times too large. Its competing phases and elements may have used any of our builds. Put on one zero, their energies agreed within 0.13 meV per atom in nine of ten, but about one magnetic run in fifty ended in another state."}, "notes": ["The moments are spins alone, and a site's is that within a sphere whose radius is about 0.4 of its atom's shortest bond.", "The values with spin–orbit coupling rest on a further run, with no atom moved and the spins started along c. All the others leave it out."], "caution": "Some of these results are doubtful; see the notes after them.", "values": {"magnetic_order": "antiferromagnetic", "kind_of_order_is_decided_in_this_method": true, "net_moment_μB_per_formula_unit": 0.0, "site_moments_μB": {"Ti": [0.33, -0.33]}, "with_spin_orbit": {"sizes_of_spin_moments_μB": {"Ti": 0.36}}, "without_it_on_the_same_k_points": {"sizes_of_spin_moments_μB": {"Ti": 0.36}}, "list_of_orders": [{"order": "the ground state's order (spins opposed in half of the Ti–Ti pairs at 2.98 Å and all of the other Ti–Ti pairs at 4.21 Å)", "energy_meV_per_magnetic_atom": -5.6}, {"order": "parallel spins", "energy_meV_per_magnetic_atom": 0}, {"order": "spins opposed in none of the Ti–Ti pairs at 2.98 Å and half of the other Ti–Ti pairs at 4.21 Å (0.2 μB on only 2/3 of the Ti)", "energy_meV_per_magnetic_atom": 3.4}]}, "structure": {"cell": {"a": 4.213}, "sites": [["Ti", "3c", 0, 0.5, 0.5], ["Bi", "1a", 0, 0, 0], ["H", "1b", 0.5, 0.5, 0.5]], "relaxed_in": "r²SCAN", "starting_structure": "a calculated one, made by putting other elements into a structure from the Materials Project or the Crystallography Open Database and relaxing it with the learned potential PET-OMat"}, "ground_state": {"method": "r²SCAN", "program": "dft", "energy_above_hull_meV_per_atom": 19}, "notes_on_the_results": {"notes": ["By their coarse meshes of k-points, the list's energies can be several meV off.", "Spins are opposed in half of the Ti–Ti pairs at 2.98 Å and in all at 4.21 Å. The spins form alternating (111) layers, 2.4 Å apart. DFT often gives a metal weak moments that the real one lacks, so this one's may not be real.", "This is the lowest state found from six collinear starts. The list's distances and energies, per Ti, are from rougher runs with fewer k-points, on the structure relaxed from parallel spins. With the two compared states relaxed and with the full k-points, this state lies 5.9 meV per Ti below parallel spins. The list leaves out the state without moments, which lies at +5.0.", "In its magnetic order, a distortion strains the crystal by up to 0.2%, which is averaged out in the structure that is given."]}}